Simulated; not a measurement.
{"formula": "Pd6AuZn", "space_group": "C2/m", "property": "optical response and colour of a metal", "method": {"name": "r²SCAN", "program": "dft", "known_error": "In our tests on 21 metals, its reflectance near 633 nm missed the measured one by 4 percentage points in the median, but by 19 to 28 in copper, TiN and AuAl₂, and in an earlier test by 38 in VN."}, "notes": ["The spectrum is that of independent particles, without local fields or spin–orbit coupling. The free electrons' damping isn't calculated, but taken as 0.1 eV. The transitions between bands are smeared by 0.1 eV, and their lifetimes, which would smooth peaks and dips, are left out.", "A reflectance is a flat surface's at normal incidence, and the colour is that of its mirror reflection in daylight. They and ε are means over polarisations. The film is free-standing and has that mean ε, and the sunlight is AM1.5G. The sphere is far smaller than the wavelength, and a value for a range is a mean over photon energy.", "The lowest plasmon is taken as the first energy at which ε₁ rises through zero with an ε₂ under 2, or under 5 if that zero is sharp."], "structure": {"cell": {"a": 8.877, "b": 3.881, "c": 7.764, "beta": 115.89}, "sites": [["Pd", "4i", 0.2474, 0, 0.8685], ["Pd", "4i", 0.2495, 0, 0.3786], ["Pd", "4i", 0.4991, 0, 0.2598], ["Au", "2a", 0, 0, 0], ["Zn", "2c", 0, 0, 0.5]], "relaxed_in": "r²SCAN", "starting_structure": "a calculated one from the Alexandria database"}, "values": {"unscreened_plasma_energy_of_free_electrons_eV": 4.51, "least_unscreened_plasma_energy_over_polarisations_eV": 3.86, "polarisation_of_plasmon_and_onset": "in the direction in which the crystal conducts best", "lowest_plasmon_eV": null, "interband_onset_eV": null, "reflectance_percent": {"450 nm": 57, "550 nm": 63, "633 nm": 66, "650 nm": 67}, "permittivity_at_633_nm": {"ε1": -11, "ε2": 20}, "interband_ε2": {"0.5 eV": 85, "0.75 eV": 61, "1 eV": 43, "1.25 eV": 38, "1.5 eV": 30, "2 eV": 19, "3 eV": 11, "5 eV": 5.3}, "plasmonic_quality_−ε1/ε2_at_633_nm": 0.55, "colour_CIELAB": {"L*": 84, "a*": 0, "b*": 5, "C*": 5}, "sunlight_absorbed_by_an_opaque_piece_percent": 32, "daylight_through_a_10_nm_film_percent": 24, "width_of_hyperbolic_range_eV": 0.0, "absorption_of_a_small_sphere_in_water_um2_per_um3": {"400 to 700 nm": 18, "700 to 1350 nm": 3.9}, "mean_interband_ε2_from_800_to_2500_nm": 48}, "ground_state": {"method": "r²SCAN", "program": "dft", "energy_above_hull_meV_per_atom": 2, "magnetic_order": "none"}, "notes_on_the_results": {"notes": ["The free electrons' plasma energy is 4.51 eV (4.9 along b, 4.7 along c and 3.9 perpendicular to the bc plane). The plasmon is given for light polarised in the direction in which the crystal conducts best. That polarisation's ε₁ first rises through zero at 7.32 eV, but with an ε₂ of 2.7 that is too damped to count as a plasmon. With such a loss a zero counts only if its width is under a fifth of its energy, and this one's width is more than that energy. That polarisation has no plasmon up to 24 eV.", "For light polarised in the direction in which the crystal conducts best, the ε₂ of the transitions between bands is already over 1 at 0.3 eV, the lowest energy that is looked at, so no onset is given.", "At 633 nm, depending on the polarisation, the reflectance runs from 64 to 68%, a contrast of 4 points.", "The absorption of a small sphere of it in water has no strong, clear peak between 0.5 and 5 eV, but rises to 89 μm² per μm³ by 5 eV. The sphere's plasmon needs ε₁ near −3.5 and a small ε₂.", "From 7.21 eV to 7.47 eV, ε₁ is negative for one polarisation and positive for another. But to count as hyperbolic it has to be larger in size than ε₂ in both, and no such range is 0.05 eV wide. Within that stretch it comes nearest at 7.36 eV, where ε is −0.10 + 2.7i along c and 0.12 + 2.9i perpendicular to the bc plane."]}, "run_times": {"this_property": ["r²SCAN single point with independent-particle optics (8 atoms, 480 k-points, 68 empty bands, k·p interpolation between the k-points): 26 min on 16 vCPUs (AMD EPYC)."]}}